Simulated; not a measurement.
{"material": "RbHg2", "space_group": "Imma (74)", "method": "Plane-wave PAW DFT in our DFT code, on a perfect, fully ordered crystal, which may really be disordered, or stable only at another pressure or temperature. The main method, r²SCAN, relaxed it at 0 K within its space group, and searched its primitive cell for a lower electronic or magnetic state. Its Fermi surface is in r²SCAN, PBEsol, LAK (the meta-GGA of Lebeda, Aschebrock and Kümmel), HSE06 and r²SCAN with spin–orbit coupling, all from that structure and any moments, with no further search. Spin–orbit coupling is left out unless it's named. The interpolated bands were cut into sheets at a row of energies, for a thermal mean at 295 K, and Chambers's formula was summed over the electrons' semiclassical orbits on them, without magnetic breakdown. Except in any section on phonons, the scattering isn't calculated. Every state is assumed to have either the same mean free path λ or the same relaxation time, whose size then cancels from the weak-field Hall coefficient. In LAK the sheets are the program's coarser ones, since the run with the usual ones failed. The Hall tensors for assumed scattering in LAK, at 295 K, and any bands' parts of them, come instead from further runs, in which our own code summed the weak-field limit of Chambers's formula over the sheets' triangles, with no orbits. Those sheets were cut at the usual accuracy, though in LAK without the program's optional refinement.", "definitions": "The Hall tensor R is that of E = (R B) × J, and is negative for electrons. Its mean is a third of its trace. The Hall density is 1/|eR|, from that mean, and counts the carriers only for a single round pocket. ρλ is the resistivity times an equal path, and its mean is that of the mean conductivity. The Hall mobility is the size of the mean R over the mean resistivity, so in an anisotropic metal it mixes directions. It's left out where the anisotropy is extreme, or puts it above the mobility for every choice of axes. The ballistic conductance is per area of the named plane. x lies along a, y in the plane of a and b, and z at right angles to both.", "tests": "Our tests, as shares of a Hall tensor's largest component (or of 0.5e-10 m³/C, if that is more), for assumed scattering: in the main method, finer meshes and sheets moved about 4,000 metals' tensors at 0 K by a median 0.3%, about one in 100 by over 10%, and the worst by 56%. Our own sum over the triangles stands in for the orbits where the usual sheets failed, where ρλ differs over tenfold between directions, or where the tensors at 0 and 295 K lie very far apart. In PBEsol, VASP with BoltzTraP2 repeated 131 cells of up to 8 atoms within a median 2.5% for equal paths and 5% for equal times, though a tenth were over about 20% off, and the worst 73%. The finer settings moved the mean transverse magnetoresistance at 100 T nm by a median 0.3% of itself and up to 20%, where it's over 0.001%. HSE06's k-mesh is twice as coarse as the others', and neither it nor the phonons' meshes were tested.", "lab_check": "Our Hall coefficients missed their lab check, which was fixed beforehand for equal paths. In 15 nonmagnetic compounds at room temperature, two of them silicides and none an aluminide, the main method's differed from the measured ones by a median 59%, with one sign wrong, and 5 of 14 elements' signs were wrong too. For equal times the compounds' differed by 57%, with no sign wrong. With the phonons' own scattering they differed by 39%, with no sign wrong, in the 14 that gave a value. Most of the measurements are of films or were read off figures, and three doubtful ones were left out. Other studies of three of our worst misses, which we looked for only afterwards, differ from those used by up to tenfold and lie nearer to ours, so these figures may overstate our errors up to twofold.", "series": ["Crystals in Imma with 4 Hg and 2 X in the primitive cell: Hall coefficients"], "doubts": ["Some of these results are doubtful; see the notes after them."], "with_the_phonons'_scattering": "Its phonons weren't calculated, so its stability is unchecked too.", "Hall_coefficient_at_295_K_for_assumed_scattering_1e-10_m3_C": {"r²SCAN": {"equal_mean_free_paths": {"field along a": -2.05, "field along b": -5.3, "field along c": -1.6, "mean": -2.98}, "equal_relaxation_times": {"field along a": -6.14, "field along b": -7.34, "field along c": -3.72, "mean": -5.73}}, "PBEsol": {"equal_mean_free_paths": {"field along a": -2.05, "field along b": -4.21, "field along c": -1.21, "mean": -2.49}, "equal_relaxation_times": {"field along a": -5.67, "field along b": -5.18, "field along c": -3.08, "mean": -4.64}}, "LAK": {"equal_mean_free_paths": {"field along a": -2.82, "field along b": -6.56, "field along c": -2.65, "mean": -4.01}, "equal_relaxation_times": {"field along a": -5.77, "field along b": -8.11, "field along c": -3.81, "mean": -5.89}}, "HSE06": {"equal_mean_free_paths": {"field along a": -1.58, "field along b": -4.07, "field along c": -0.52, "mean": -2.06}, "equal_relaxation_times": {"field along a": -5.38, "field along b": -4.08, "field along c": -2.61, "mean": -4.02}}, "r²SCAN with spin–orbit coupling": {"equal_mean_free_paths": {"field along a": -0.568, "field along b": -4.96, "field along c": -0.981, "mean": -2.17}, "equal_relaxation_times": {"field along a": -6.05, "field along b": -7.23, "field along c": -3.99, "mean": -5.75}}}, "its_mean_for_equal_paths": {"sign": "All 5 methods with a value have it negative, though they share that assumption.", "range_across_methods_1e-10_m3_C": 1.95, "as_percent_of_their_mean_size": 71.0}, "from_that_mean": {"r²SCAN": {"sign": "as of electrons", "Hall_density_1e22_per_cm3": 2.09, "Hall_density_per_atom": 0.728, "Hall_mobility_for_each_nm_of_path_cm2_V_s": 1.36}, "PBEsol": {"sign": "as of electrons", "Hall_density_1e22_per_cm3": 2.51, "Hall_density_per_atom": 0.872, "Hall_mobility_for_each_nm_of_path_cm2_V_s": 1.16}, "LAK": {"sign": "as of electrons", "Hall_density_1e22_per_cm3": 1.56, "Hall_density_per_atom": 0.542, "Hall_mobility_for_each_nm_of_path_cm2_V_s": 1.83}, "HSE06": {"sign": "as of electrons", "Hall_density_1e22_per_cm3": 3.03, "Hall_density_per_atom": 1.06, "Hall_mobility_for_each_nm_of_path_cm2_V_s": 0.945}, "r²SCAN with spin–orbit coupling": {"sign": "as of electrons", "Hall_density_1e22_per_cm3": 2.88, "Hall_density_per_atom": 1.0, "Hall_mobility_for_each_nm_of_path_cm2_V_s": 0.929}}, "by_band_in_r²SCAN_for_equal_paths": {"about": "The bands near the Fermi level, upwards in energy, but for those with next to no part. Two that a screw axis sticks together on a face of the zone count as one.", "bands": [{"percent_of_the_conductivity": 55.5, "part_of_the_mean_Hall_coefficient_1e-10_m3_C": 4.5}, {"percent_of_the_conductivity": 44.5, "part_of_the_mean_Hall_coefficient_1e-10_m3_C": -7.48}]}, "magnetoresistance": {"about": "The rise of the resistivity in a field, in % and to no finer than 0.001, for equal paths. It depends only on the field times the path. A mean is over fields and currents along x, y and z. These values have no lab check.", "transverse_mean": {"r²SCAN": {"100 T nm": 2.1, "1000 T nm": 47.0}, "PBEsol": {"100 T nm": 2.2, "1000 T nm": 50.0}, "LAK": {"100 T nm": 2.1, "1000 T nm": 42.0}, "HSE06": {"100 T nm": 2.1, "1000 T nm": 52.0}, "r²SCAN with spin–orbit coupling": {"100 T nm": 1.9, "1000 T nm": 50.0}}, "longitudinal_mean": {"r²SCAN": {"100 T nm": 1.9, "1000 T nm": 30.0}, "PBEsol": {"100 T nm": 2.0, "1000 T nm": 31.0}, "LAK": {"100 T nm": 2.0, "1000 T nm": 29.0}, "HSE06": {"100 T nm": 1.9, "1000 T nm": 32.0}, "r²SCAN with spin–orbit coupling": {"100 T nm": 1.6, "1000 T nm": 28.0}}, "in_r²SCAN_at_100_T_nm": {"field along x": {"current along x": 2.1, "current along y": 1.5, "current along z": 2.1}, "field along y": {"current along x": 2.0, "current along y": 1.2, "current along z": 1.7}, "field along z": {"current along x": 3.2, "current along y": 2.1, "current along z": 2.2}}}, "Fermi_surface": {"r²SCAN": {"rho_lambda_1e-16_ohm_m2": {"along a": 20.1, "along b": 19.7, "along c": 27.8, "mean": 22.0}, "mean_speed_1e5_m_s": 5.98, "ballistic_conductance_1e15_S_m2": {"(001)": 0.298, "(100)": 0.365, "(010)": 0.367, "(110)": 0.363, "(101)": 0.337, "(011)": 0.328, "(111)": 0.351}}, "PBEsol": {"rho_lambda_1e-16_ohm_m2": {"along a": 18.9, "along b": 20.4, "along c": 26.6, "mean": 21.5}, "mean_speed_1e5_m_s": 6.15, "ballistic_conductance_1e15_S_m2": {"(001)": 0.308, "(100)": 0.383, "(010)": 0.361, "(110)": 0.376, "(101)": 0.353, "(011)": 0.331, "(111)": 0.363}}, "LAK": {"rho_lambda_1e-16_ohm_m2": {"along a": 20.2, "along b": 19.7, "along c": 27.2, "mean": 21.9}, "mean_speed_1e5_m_s": 6.19, "ballistic_conductance_1e15_S_m2": {"(001)": 0.304, "(100)": 0.364, "(010)": 0.366, "(110)": 0.366, "(101)": 0.336, "(011)": 0.331, "(111)": 0.352}}, "HSE06": {"rho_lambda_1e-16_ohm_m2": {"along a": 19.4, "along b": 19.9, "along c": 27.9, "mean": 21.8}, "mean_speed_1e5_m_s": 6.79, "ballistic_conductance_1e15_S_m2": {"(001)": 0.298, "(100)": 0.375, "(010)": 0.366, "(110)": 0.369, "(101)": 0.346, "(011)": 0.328, "(111)": 0.357}}, "r²SCAN with spin–orbit coupling": {"rho_lambda_1e-16_ohm_m2": {"along a": 21.9, "along b": 20.3, "along c": 29.9, "mean": 23.4}, "mean_speed_1e5_m_s": 5.39, "ballistic_conductance_1e15_S_m2": {"(001)": 0.279, "(100)": 0.337, "(010)": 0.353, "(110)": 0.338, "(101)": 0.315, "(011)": 0.311, "(111)": 0.329}}}, "at_0_K": {"Hall_coefficient_1e-10_m3_C": {"r²SCAN": {"equal_mean_free_paths": {"field along a": -0.814, "field along b": -4.74, "field along c": -1.1, "mean": -2.22}, "equal_relaxation_times": {"field along a": -6.02, "field along b": -7.21, "field along c": -3.58, "mean": -5.6}}}, "largest_change_of_a_component_with_finer_meshes_and_sheets_in_r²SCAN": {"equal_mean_free_paths": {"1e-10_m3_C": 0.005, "percent_of_the_largest_component": 0.1}, "equal_relaxation_times": {"1e-10_m3_C": 0.003, "percent_of_the_largest_component": 0.0}}}, "copper_calculated_likewise": {"Hall_coefficient_at_295_K_1e-10_m3_C": {"with_the_phonons'_scattering": {"r²SCAN": -0.399, "PBEsol": -0.389, "RPBE": -0.477}, "equal_mean_free_paths": {"r²SCAN": -0.357, "PBEsol": -0.358, "LAK": -0.35, "HSE06": -0.375}, "equal_relaxation_times": {"r²SCAN": -0.452, "PBEsol": -0.453, "LAK": -0.444, "HSE06": -0.472}}, "transverse_magnetoresistance_at_100_T_nm_percent": {"r²SCAN": 0.027, "PBEsol": 0.027, "LAK": 0.027, "HSE06": 0.028}}, "structure_in_r²SCAN": {"conventional_cell": {"lengths_A": [5.3556, 8.3897, 9.2975], "angles_deg": [90.0, 90.0, 90.0]}, "primitive_vectors_A": [[-2.6778, 4.1949, 4.6488], [2.6778, -4.1949, 4.6488], [2.6778, 4.1949, -4.6488]], "fractional_sites": [["Rb", 0.3032, 0.0532, 0.25], ["Rb", 0.6968, 0.9468, 0.75], ["Hg", 0.7272, 0.6645, 0.0627], ["Hg", 0.1018, 0.6645, 0.4373], ["Hg", 0.8982, 0.3355, 0.5627], ["Hg", 0.2728, 0.3355, 0.9373]]}, "notes_on_the_results": {"doubts": ["In HSE06 the program warned of a possible lower state, with a gap or unpaired spins, though true metals can get that warning too. None was searched for.", "In r²SCAN its bands' parts of the mean Hall coefficient for equal paths nearly cancel, so unequal scattering could change even its sign."]}, "run_times": ["relaxation of the crystal in our DFT code, with no result as it ran out of memory: 598 s on 32 vCPUs (AMD EPYC 9755).", "r²SCAN relaxation of the crystal, with a search for lower electronic states, in our DFT code (6 atoms): 47 s on one H100.", "r²SCAN Fermi sheets at 295 K, with their orbits in a magnetic field, in our DFT code (6 atoms): 362 s on 16 vCPUs (AMD EPYC 9755).", "r²SCAN Fermi sheets at 0 K, with their orbits in a magnetic field, in our DFT code, 2 runs (6 atoms): 43 to 138 s each on 16 vCPUs (AMD EPYC 9755, Intel Xeon).", "PBEsol Fermi sheets at 295 K, with their orbits in a magnetic field, in our DFT code (6 atoms): 240 s on 16 vCPUs (Intel Xeon).", "LAK Fermi sheets at 295 K, with their orbits in a magnetic field, in our DFT code, in which at least one calculation stopped for want of memory: 80 s on 16 vCPUs (AMD EPYC).", "LAK Fermi sheets at 295 K, with their orbits in a magnetic field, in our DFT code (6 atoms): 56 s on 16 vCPUs (AMD EPYC).", "HSE06 Fermi sheets at 295 K, with their orbits in a magnetic field, in our DFT code (6 atoms): 234 s on 16 vCPUs (AMD EPYC).", "r²SCAN with spin–orbit coupling Fermi sheets at 295 K, with their orbits in a magnetic field, in our DFT code (6 atoms): 164 s on 16 vCPUs (AMD EPYC).", "LAK Fermi sheets at 295 K, for the sum over their triangles, in our DFT code (6 atoms): 82 s on 16 vCPUs (Intel Xeon)."]}